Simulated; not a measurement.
{"formula": "Pb3O2(SeO3)", "space_group": "Cmc2_1", "property": "phonon spectrum", "method": {"name": "harmonic phonons by finite displacements in r²SCAN+rVV10", "program": "The DFT code for the forces and phonopy 4.13 for the interpolation, with our own scripts for the force constants and sums", "known_error": "In our tests of r²SCAN on insulators without moments, the highest optical frequency at Γ, without any longitudinal shift, was typically 1.3% from the measured one (91 crystals) and the entropy at 298 K 1.2% (62), with nine in ten within about 6 and 4%, but one soft polar mode was 30% too low."}, "notes": ["The force constants are from frozen waves at 6 distinct wavevectors, on a superlattice that is at least 11 Å across.", "The LO–TO splitting is from Born charges and ε∞ found by perturbation theory with r²SCAN.", "The optical frequencies at Γ are without the shift of the longitudinal modes.", "The sums over the modes are given whether or not the crystal survives to each temperature, and leave out anharmonicity and thermal expansion.", "An instability between the calculated wavevectors could be missed, as could a weak one to a uniform strain.", "The Debye temperature is that of a Debye spectrum with the same mean frequency, and can lie far from the usual one, which rests on the sound waves.", "The dispersion's lines are in the reciprocal axes of the conventional cell, and run from Γ up to the wave that doubles the primitive cell. A point with * is interpolated, which is least sure for the lowest branches, and can make a real mode imaginary. At ζ = 0 the longitudinal modes have their shift for that direction.", "Wavevectors q are in the reciprocal axes of the conventional cell.", "The vibrations are calculated without spin–orbit coupling, which can shift them with such heavy atoms.", "The remaining notes are on the crystal's structure and ground state.", "The gap in r²SCAN+rVV10 is typically 20 to 30% too narrow, by our tests.", "With spin–orbit coupling a gap in r²SCAN+rVV10 is usually too narrow, so it needn't be nearer the real one than the gap without."], "caution": "Some of these results are doubtful; see the notes after them.", "values": {"has_imaginary_modes": false, "highest_frequency_cm-1": 795, "optical_frequencies_at_gamma_cm-1": [36, 42, 43, 56, 61, 63, 75, 76, 78, 87, 94, 95, 98, 101, 105, 108, 111, 114, 123, 125, 132, 145, 156, 160, 163, 171, 180, 242, 282, 284, 315, 318, 357, 362, 373, 384, 388, 394, 415, 430, 437, 440, 460, 518, 521, 671, 702, 704, 705, 789, 789], "highest_longitudinal_frequency_at_gamma_cm-1": 795, "frequencies_at_zone_boundary_cm-1": {"q = (1/2, 1/2, 0)": [23, 25, 32, 36, 44, 52, 59, 62, 65, 73, 76, 87, 89, 92, 101, 102, 103, 109, 111, 114, 121, 126, 128, 136, 149, 152, 160, 165, 195, 203, 244, 280, 284, 317, 324, 364, 368, 369, 377, 392, 398, 422, 433, 439, 467, 471, 514, 522, 673, 697, 717, 757, 788, 790], "q = (1, 0, 0)": [25, 30, 32, 42, 45, 50, 63, 65, 73, 74, 75, 86, 94, 98, 98, 103, 106, 106, 111, 119, 122, 122, 126, 133, 145, 152, 171, 188, 200, 223, 243, 286, 288, 319, 319, 357, 364, 370, 383, 383, 394, 416, 433, 443, 462, 492, 497, 521, 675, 720, 730, 738, 786, 792], "q = (0, 0, 1/2)": [36, 36, 40, 40, 54, 54, 55, 55, 70, 70, 74, 74, 83, 83, 93, 93, 106, 106, 106, 106, 128, 128, 142, 142, 146, 146, 161, 161, 170, 170, 295, 295, 313, 313, 346, 346, 372, 372, 396, 396, 432, 432, 452, 452, 458, 458, 507, 507, 685, 685, 700, 700, 792, 792], "q = (1/2, 1/2, 1/2)": [36, 36, 43, 43, 53, 53, 59, 59, 71, 71, 75, 75, 84, 84, 99, 99, 108, 108, 112, 112, 126, 126, 140, 140, 145, 145, 163, 163, 208, 208, 294, 294, 319, 319, 341, 341, 376, 376, 383, 383, 435, 435, 447, 447, 471, 471, 484, 484, 685, 685, 715, 715, 790, 790], "q = (1, 0, 1/2)": [41, 41, 41, 41, 60, 60, 61, 61, 69, 69, 71, 71, 88, 88, 102, 102, 104, 104, 117, 117, 129, 129, 140, 140, 142, 142, 197, 197, 215, 215, 298, 298, 319, 319, 340, 340, 368, 368, 378, 378, 434, 434, 454, 454, 462, 462, 481, 481, 692, 692, 720, 720, 790, 790]}, "dispersion_cm-1": {"(ζ, 0, 0)": {"ζ = 0": [0, 0, 0, 36, 43, 45, 56, 61, 63, 75, 76, 79, 87, 94, 98, 101, 104, 105, 111, 114, 123, 125, 132, 138, 145, 156, 163, 171, 174, 180, 242, 282, 288, 315, 318, 362, 373, 383, 388, 388, 394, 430, 437, 440, 460, 471, 518, 521, 671, 704, 705, 754, 789, 789], "ζ = 1/2*": [21, 26, 37, 40, 44, 49, 54, 62, 64, 72, 73, 90, 91, 93, 97, 100, 106, 115, 116, 118, 119, 122, 127, 135, 149, 152, 164, 176, 187, 203, 243, 279, 286, 317, 322, 366, 368, 369, 384, 391, 397, 425, 438, 439, 449, 485, 510, 518, 674, 712, 713, 749, 787, 791], "ζ = 1": [25, 30, 32, 42, 45, 50, 63, 65, 73, 74, 75, 86, 94, 98, 98, 103, 106, 106, 111, 119, 122, 122, 126, 133, 145, 152, 171, 188, 200, 223, 243, 286, 288, 319, 319, 357, 364, 370, 383, 383, 394, 416, 433, 443, 462, 492, 497, 521, 675, 720, 730, 738, 786, 792]}, "(0, ζ, 0)": {"ζ = 0": [0, 0, 0, 36, 43, 43, 56, 61, 63, 76, 76, 78, 87, 94, 95, 98, 105, 105, 108, 114, 115, 125, 128, 133, 145, 156, 160, 163, 171, 188, 242, 282, 284, 315, 319, 357, 362, 384, 388, 390, 394, 415, 430, 437, 460, 476, 518, 536, 671, 702, 705, 754, 789, 790], "ζ = 1/2*": [18, 22, 29, 34, 42, 43, 59, 62, 72, 73, 76, 81, 91, 96, 99, 103, 106, 110, 113, 115, 115, 124, 132, 134, 147, 154, 168, 170, 184, 196, 243, 283, 286, 318, 319, 359, 364, 376, 387, 390, 391, 416, 431, 441, 465, 479, 507, 529, 673, 711, 717, 747, 788, 791], "ζ = 1": [25, 30, 32, 42, 45, 50, 63, 65, 73, 74, 75, 86, 94, 98, 98, 103, 106, 106, 111, 119, 122, 122, 126, 133, 145, 152, 171, 188, 200, 223, 243, 286, 288, 319, 319, 357, 364, 370, 383, 383, 394, 416, 433, 443, 462, 492, 497, 521, 675, 720, 730, 738, 786, 792]}, "(0, 0, ζ)": {"ζ = 0": [0, 0, 0, 36, 43, 43, 56, 63, 63, 75, 78, 87, 94, 95, 97, 101, 105, 108, 110, 111, 114, 123, 126, 132, 146, 156, 160, 163, 171, 180, 271, 282, 284, 315, 318, 357, 362, 373, 384, 394, 415, 428, 437, 440, 460, 493, 518, 521, 671, 702, 704, 708, 789, 795], "ζ = 1/4*": [19, 21, 43, 43, 45, 50, 53, 54, 64, 75, 75, 78, 89, 92, 95, 96, 104, 107, 108, 108, 123, 127, 128, 141, 146, 151, 160, 167, 167, 175, 288, 292, 293, 317, 318, 366, 368, 369, 389, 395, 421, 429, 435, 444, 458, 497, 501, 516, 675, 696, 701, 704, 790, 794], "ζ = 1/2": [36, 36, 40, 40, 54, 54, 55, 55, 70, 70, 74, 74, 83, 83, 93, 93, 106, 106, 106, 106, 128, 128, 142, 142, 146, 146, 161, 161, 170, 170, 295, 295, 313, 313, 346, 346, 372, 372, 396, 396, 432, 432, 452, 452, 458, 458, 507, 507, 685, 685, 700, 700, 792, 792]}}, "density_of_states": {"bin_width_cm-1": 40, "percent_of_modes": [5, 16, 16, 11, 6, 1, 1, 7, 2, 9, 6, 5, 4, 0, 0, 0, 1, 5, 1, 4]}, "mean_frequency_cm-1": 268, "mean_frequency_by_element_cm-1": {"Pb": 88, "Se": 248, "O": 380}, "debye_temperature_of_the_mean_frequency_K": 514, "widest_gap_cm-1": 135, "branch_groups": [{"branches": 30, "range_cm-1": [0, 223], "kinetic_energy_percent": {"Pb": 59, "O": 27, "Se": 14}}, {"branches": 18, "range_cm-1": [242, 536], "kinetic_energy_percent": {"O": 93}}, {"branches": 4, "range_cm-1": [671, 757], "kinetic_energy_percent": {"O": 82, "Se": 18}}, {"branches": 2, "range_cm-1": [786, 795], "kinetic_energy_percent": {"O": 89, "Se": 11}}], "zero_point_energy_meV_per_atom": 49.8, "vibrational_free_energy_meV_per_atom": {"50 K": 49, "100 K": 44, "200 K": 26, "298 K": -1, "600 K": -124, "1000 K": -343}, "vibrational_entropy_J_per_K_mol_atoms": {"50 K": 5.2, "100 K": 12.1, "200 K": 22.8, "298 K": 30.5, "600 K": 46.2, "1000 K": 58.5}, "isochoric_heat_capacity_J_per_K_mol_atoms": {"50 K": 7.6, "100 K": 12.6, "200 K": 18.1, "298 K": 20.8, "600 K": 23.6, "1000 K": 24.4}, "isochoric_specific_heat_at_298_K_J_per_g_K": 0.24, "mean_on_site_force_constant_N_per_m": {"Pb": 142, "Se": 534, "O": 175}, "rms_displacement_along_one_axis_at_298_K_Å": {"Pb": 0.11, "Se": 0.099, "O": 0.127}, "rms_displacement_along_one_axis_at_0_K_Å": {"Pb": 0.036, "Se": 0.041, "O": 0.066}, "rms_displacement_by_axis_at_298_K_Å": {"Pb": {"a": 0.111, "b": 0.109, "c": 0.111}, "Se": {"a": 0.099, "b": 0.101, "c": 0.098}, "O": {"a": 0.122, "b": 0.13, "c": 0.129}}}, "structure": {"cell": {"a": 10.523, "b": 10.64, "c": 5.728}, "sites": [["Pb", "4a", 0, 0.1182, 0], ["Pb", "8b", 0.2469, 0.1146, 0.4993], ["Se", "4a", 0, 0.3721, 0.5542], ["O", "4a", 0, 0.2198, 0.4664], ["O", "8b", 0.1284, 0.4308, 0.4063], ["O", "8b", 0.134, 0.0026, 0.2364]], "relaxed_in": "r²SCAN+rVV10", "starting_structure": "a measured one from the Crystallography Open Database"}, "ground_state": {"method": "r²SCAN+rVV10", "program": "dft", "energy_above_hull_meV_per_atom": 0, "magnetic_order": "none"}, "notes_on_the_results": {"notes": ["The zone's boundary is listed only where a wave doubles the cell. The softest mode there has 92% of its kinetic energy on Pb, and moves the atoms mostly along c. Pb moves furthest.", "The displacements are rough, since they rest on long waves that slide layers, chains or molecules past one another."]}, "run_times": {"this_property": ["r²SCAN+rVV10 single point (18 atoms, 64 k-points): 31 s on 4 vCPUs (AMD EPYC).", "r²SCAN+rVV10 single point, 132 runs: from 8 s (18 atoms, 64 k-points) to 38 s (36 atoms, 32 k-points) on 16 vCPUs, summing to 50 min.", "r²SCAN DFPT permittivity and Born charges with their ground state (18 atoms, 36 k-points, further k-points of its own for the field's response): 36 s on 16 vCPUs (AMD EPYC).", "phonopy, phonon spectrum and thermal properties from given force constants (18 atoms): 3 s on 4 vCPUs (AMD EPYC).", "phonopy, phonon density of states from given force constants (18 atoms): 2 s on 4 vCPUs (AMD EPYC).", "phonopy, phonon dispersion from given force constants (18 atoms): 2 s on 4 vCPUs (AMD EPYC).", "Together these used 14 vCPU-hours."]}}